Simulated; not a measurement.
{"formula": "ZnGa2Al4", "space_group": "P2_1/m", "property": "relaxed structure and formation energy", "method": {"name": "r²SCAN", "program": "dft", "known_error": "On alloys and other crystals with few anions or none in our tests, it missed measured formation enthalpies by 0.05 eV per atom and volumes by 1.5% on average. Its competing phases and elements may have used any of our builds. Put on one zero, their energies agreed within 0.13 meV per atom in nine of ten, but about one magnetic run in fifty ended in another state."}, "notes": ["The hull is built from a list of measured and predicted phases of these elements, in the same method. Most of those were relaxed by a learned potential and then loosely by DFT, which in a few left the potential's cell as it was.", "The states at the Fermi level are averaged over about 0.1 eV.", "A label such as Ga1 counts that element's sites, in the structure's order.", "The formation energy is relative to hcp Zn, α-Ga and fcc Al."], "caution": "Some of these results are doubtful; see the notes after them.", "values": {"formation_energy_eV_per_atom": 0.116, "energy_above_hull_meV_per_atom": 116, "cohesive_energy_eV_per_atom": 2.96, "band_gap_eV": 0.0, "states_at_fermi_level_per_eV_per_atom": 0.37, "unenhanced_sommerfeld_coefficient_mJ_per_K2_per_mol_of_atoms": 0.86, "density_g_per_cm3": 4.42, "volume_Å3_per_atom": 16.8, "magnetic_order": "none", "dimensions_of_bonding": 3, "is_polar": false, "nearest_neighbours_Å": {"Ga–Al": 2.64, "Zn–Ga": 2.66, "Zn–Al": 2.7}, "neighbours": {"Zn": "4 Ga (1 at 2.66, 2 at 2.81 and 1 at 3.29 Å) and 6 Al at 2.70 to 2.86 Å", "Ga1": "6 Al at 2.64 to 2.85 Å, 1 Zn at 2.66 Å and 3 Ga (1 at 2.74 and 2 at 2.81 Å)", "Ga2": "6 Al at 2.68 to 2.89 Å, 1 Ga at 2.74 Å and 3 Zn (2 at 2.81 and 1 at 3.29 Å)", "Al1": "2 Ga at 2.64 and 2.71 Å, 1 Zn at 2.70 Å and 7 Al at 2.75 to 3.00 Å", "Al2": "2 Ga at 2.68 and 2.69 Å, 1 Zn at 2.73 Å and 7 Al at 2.75 to 2.98 Å", "Al3": "2 Zn at 2.74 and 2.86 Å, 4 Ga at 2.79 to 2.89 Å and 7 Al at 2.80 to 3.24 Å"}, "lowest_mixture_of_other_formulas": [{"formula": "Al", "share_of_atoms": 0.571}, {"formula": "Ga", "share_of_atoms": 0.286}, {"formula": "Zn", "share_of_atoms": 0.143}], "energy_above_that_mixture_meV_per_atom": 116}, "structure": {"cell": {"a": 6.74, "b": 5.617, "c": 6.854, "beta": 114.96}, "sites": [["Zn", "2e", 0.2676, 0.25, 0.0668], ["Ga", "2e", 0.4964, 0.25, 0.4919], ["Ga", "2e", 0.7377, 0.25, 0.9291], ["Al", "2e", 0.0652, 0.25, 0.3325], ["Al", "2e", 0.9362, 0.25, 0.6627], ["Al", "4f", 0.3246, 0.001, 0.7497]], "relaxed_in": "r²SCAN", "before_relaxation": {"source": "a calculated one from the Alexandria database", "space_group": "P2_1/m", "cell": {"a": 6.254, "b": 5.178, "c": 8.115, "beta": 109.61}, "sites": [["Zn", "2e", 0.2069, 0.25, 0.1528], ["Ga", "2e", 0.5821, 0.25, 0.5304], ["Ga", "2e", 0.7574, 0.25, 0.9943], ["Al", "2e", 0.0511, 0.25, 0.4324], ["Al", "2e", 0.9992, 0.25, 0.7758], ["Al", "4f", 0.3835, 0.0012, 0.7644]]}}, "notes_on_the_results": {"notes": ["DFT reaches this structure both by itself and after a learned potential has taken the relaxation's first steps. No distortion of lower symmetry was looked for, except any that an order of spins or orbitals brings, so the crystal may be unstable against one.", "The crystal's relaxation moved far from the starting structure.", "Another structure of this formula, one from Alexandria in space group R-3m, lies 50 meV per atom below the crystal. That structure has a formation energy of 0.066 eV per atom and 16.0 Å³ per atom, and is listed with 7 atoms in its primitive cell. On its own mesh of k-points, that structure's gap is zero in r²SCAN.", "No moments survive from a start with parallel spins."]}, "run_times": {"relaxation_and_ground_state": ["The learned potential PET-MAD, first guess at the structure, which DFT may not use (14 atoms): 21 s on 4 vCPUs (AMD EPYC).", "r²SCAN single point, 4 runs (14 atoms): from 7 s (126 k-points, light settings) to 20 s (36 k-points, spin-polarised) on 4 vCPUs, summing to 53 s.", "r²SCAN single point, 4 runs (14 atoms): from 5 s (360 k-points) to 12 s (144 k-points, spin-polarised, light settings) on 16 vCPUs, summing to 32 s.", "r²SCAN relaxation, 7 runs (14 atoms): from 6 s (160 k-points, 5 steps) to 87 s (420 k-points, 18 steps) on 16 vCPUs, summing to 3.0 min.", "r²SCAN single point with band energies (14 atoms, 192 k-points, bands at 289 k-points): 9 s on 16 vCPUs (AMD EPYC).", "Together these used 63 vCPU-minutes."]}}